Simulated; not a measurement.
{"formula": "Ag2GeTe3", "space_group": "Cmc2_1", "property": "spin–orbit splittings at the band edges", "method": {"name": "r²SCAN with spin–orbit coupling", "program": "dft", "known_error": "In our tests on 11 semiconductors with no atom heavier than tellurium, r²SCAN's split-off energies were typically 5% under the measured ones (in Carrier and Wei, arXiv:cond-mat/0403409), while its gaps are usually too narrow, and its spin splittings have had only one test against measurement (Sakano et al., arXiv:1205.3005)."}, "notes": ["The bands, and so the gap, were made self-consistent with spin–orbit coupling, with no atom moved.", "Coordinates of k are in the reciprocal axes of the conventional cell.", "The remaining notes are on the crystal's structure and ground state.", "The ground state's two gaps alone don't show whether spin–orbit coupling has inverted the bands.", "r²SCAN+rVV10 puts Cu's and Ag's filled d levels too high, so such a compound's gap is typically 0.6 to 1.1 eV too narrow, and can close.", "With spin–orbit coupling a gap in r²SCAN+rVV10 is usually too narrow, unless the bands are inverted, so it needn't be nearer the real one than the gap without."], "caution": "Some of these results are doubtful; see the notes after them.", "values": {"r²SCAN_gap_without_the_coupling_eV": 0.32, "r²SCAN_gap_with_the_coupling_eV": 0.12, "valence_top_at": "near k = (0, 0.04, 0)", "conduction_bottom_at": "near k = (0.04, 0, 0)", "valence_spin_splitting_meV": 180, "valence_spin_splitting_coefficient_α_eV_Å": 2.8, "conduction_spin_splitting_meV": 66, "conduction_spin_splitting_coefficient_α_eV_Å": 1.9}, "measured": ["Measured on Ag2GeTe3 (phase not stated): band gap 0.25 eV (thermal gap, transport).", "Measured on Ag2GeTe3 (phase not stated): band gap 0.25 eV (electrical).", "Measured on Ag2GeTe3 (phase not stated): band gap 0.25 eV (existence of the compound disputed)."], "structure": {"cell": {"a": 13.237, "b": 7.665, "c": 7.277}, "sites": [["Ag", "8b", 0.1619, 0.1603, 0], ["Ge", "4a", 0, 0.3379, 0.4751], ["Te", "4a", 0, 0.3388, 0.8473], ["Te", "8b", 0.1621, 0.1807, 0.3775]], "relaxed_in": "r²SCAN+rVV10", "starting_structure": "a calculated one from the Alexandria database"}, "ground_state": {"method": "r²SCAN+rVV10", "program": "dft", "energy_above_hull_meV_per_atom": 19, "magnetic_order": "none"}, "notes_on_the_results": {"notes": ["In so narrow a gap the coupling may have inverted the bands, which this calculation doesn't check.", "r²SCAN's gap with the coupling, 0.12 eV, is well under HSE06's with spin–orbit coupling, 0.44, which can make the spin splittings many times too large.", "Without the coupling, neither edge is a threefold level that lies clear of the other bands, so no split-off energy is given.", "Spins at the valence edge: the next level's spin isn't opposed to the edge's. The edge and the nearest level with an opposed spin lie 180 meV apart. The edge lies 0.034 Å⁻¹ from Γ, where time reversal makes them meet, and 51 meV higher than the band there. Near Γ they part by 2αk, with a linear coefficient α of 2.76 eV Å along [0 1 0], 0.89 along [1 0 0], and next to nothing at right angles to both. The spins keep mostly to one axis, along [1 0 0]. Their component along it makes up 99% of their squared length, with each direction of k weighted by its splitting squared. But the spin–orbit field that splits the branches keeps less to one axis than the spins do, since they follow it more fully along some axes than along others. The field's share, which is the largest α² over the sum of α² along α's three principal axes, is 91%, and counts as the overall share. Rashba's pattern makes up 58% of the spins' squared length, with the same weights.", "Spins at the conduction edge: the band's two branches lie 66 meV apart. The edge lies 0.020 Å⁻¹ from Γ, where time reversal makes them meet, and 16 meV lower than the band there. Near Γ they part by 2αk, with a linear coefficient α of 1.85 eV Å along [1 0 0], 0.54 along [0 1 0], and next to nothing at right angles to both. The spins keep mostly to one axis, along [0 1 0]. Their component along it makes up 92% of their squared length, with each direction of k weighted by its splitting squared. Rashba's pattern makes up 77% of the spins' squared length, with the same weights.", "The remaining notes are on the crystal's structure and ground state.", "Another structure of this formula, one from our own calculations in space group Cc, lies 6 meV per atom below the crystal."]}, "run_times": {"this_property": ["r²SCAN single point, 2 runs (12 atoms): 21 s (36 k-points) and 44 s (5×5×5 k-mesh) on 4 vCPUs (AMD EPYC).", "r²SCAN single point with band energies (12 atoms, 72 k-points, bands at 76 k-points): 26 s on 16 vCPUs (AMD EPYC).", "r²SCAN single point with band energies, 2 runs (12 atoms, 72 k-points): 24 s (bands at 7 k-points) and 32 s (bands at 11 k-points) on 4 vCPUs (AMD EPYC).", "r²SCAN+SOC single point with band energies (12 atoms, 48 k-points, with a search for the band edges over many further k-points): 89 s on 16 vCPUs (AMD EPYC).", "Together these used 39 vCPU-minutes."]}}